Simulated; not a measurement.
{"formula": "CaB4O7", "space_group": "Pmn2_1", "property": "point defect", "of": {"defect": "Si on B's site", "site": ["B", "4b", 0.1206, 0.6731, 0.4933]}, "method": {"name": "DD-RSH-CAM supercell at one k-point, with the atoms held where r²SCAN left them after a search in PBEsol, and corrected for its size", "program": "VASP 6.6.1, with our DFT code for the band gap and the permittivities, and pydefect 0.10.1 for the correction", "known_error": "Seventeen donors' levels were 0.19 eV from measured ones on average, but the six deeper than 0.1 eV were 0.4 off and the worst 1.7."}, "notes": ["Only the nearest neighbours are listed, so longer bonds may be left out.", "In our tests on nine oxides of Zn, Cd or main-group metals, DD-RSH-CAM's gap was always wider than the measured one, by 0.7 eV on average. So this gap may be too wide, and levels may lie nearer one edge or both than is given.", "The remaining notes are on the crystal's structure and ground state.", "A real form can lie above another if it is made at high pressure or temperature. DFT can also misrank two forms, as r²SCAN puts rutile above anatase, and hcp Co above bcc.", "The gap in r²SCAN is typically 20 to 30% too narrow, by our tests."], "caution": "Some of these results are doubtful; see the notes after them.", "structure": {"cell": {"a": 10.583, "b": 4.367, "c": 4.192}, "sites": [["Ca", "2a", 0, 0.1955, 0], ["B", "4b", 0.1206, 0.6731, 0.4933], ["B", "4b", 0.2493, 0.8218, 0.0164], ["O", "2a", 0, 0.7831, 0.6033], ["O", "4b", 0.1336, 0.7229, 0.1529], ["O", "4b", 0.1378, 0.3522, 0.5704], ["O", "4b", 0.2251, 0.8629, 0.6571]], "relaxed_in": "r²SCAN", "starting_structure": "a calculated one from the Materials Project"}, "values": {"host_band_gap_eV": 11.03, "stable_charges": [1, -1, -3], "transition_levels": [{"charges": "+1/-1", "above_valence_band_eV": 7.47, "below_conduction_band_eV": 3.56}, {"charges": "-1/-3", "above_valence_band_eV": 8.82, "below_conduction_band_eV": 2.22}]}, "ground_state": {"method": "r²SCAN", "program": "our DFT code", "energy_above_hull_meV_per_atom": 6, "magnetic_order": "none"}, "notes_on_the_results": {"notes": ["Charges from +1 to −3 were calculated, in a supercell of 120 atoms whose images lie 9.5 Å apart. There, at one mean-value k-point, away from Γ, VASP relaxed 21 defect structures with PBEsol, and then, with r²SCAN, the best at each charge that the defect held. A relaxation stops, often at its first step in the second functional, once it is predicted to gain under 4 meV more in the first or 8 meV in the second, and that gain is counted. One that runs out of steps may have up to 50 meV left. The size correction (after Kumagai and Oba) uses a static permittivity of 9.9 to 13.5 by axis. Of two sites it is on the one that is lowest at a charge of +1, by 0.27 eV in PBEsol. Its other charges were started only there, and on another site its levels may differ.", "VASP then ran DD-RSH-CAM on five of the defect's structures and on the perfect cell, with the atoms held. Those are the states that were stable in r²SCAN or might become so, and the hybrid hasn't tested any other charge. The valence-band top is the perfect cell's highest level, moved by r²SCAN's step from its k-point to the true top, and the gap of 11.0 eV is DD-RSH-CAM's by our DFT code. DD-RSH-CAM's share of exact exchange falls from 100% at short range to 33% at long range, which is the inverse of the crystal's electronic permittivity, and is half way between at 0.3 Å.", "As the Fermi level rises through the gap, the defect's charge goes from +1 to −1, then −3. (+1/−1) lies 7.47 eV above the valence-band top and 3.56 eV below the conduction-band bottom. It takes more than one electron at once (negative U), and there the charge 0 lies 0.74 eV higher. (−1/−3) lies 8.82 eV above the valence-band top and 2.22 eV below the conduction-band bottom. It takes more than one electron at once (negative U), and there the charge −2 lies 1.20 eV higher.", "Counting from the valence-band top, the study from r²SCAN's energies, in HSE06's gap of 8.6 eV, has (+1/−1) at 6.08 eV; (−1/−3) at 7.09 eV. That puts (+1/−1) 2.51 eV and (−1/−3) 1.50 eV below HSE06's conduction-band bottom.", "At a charge of +1, it has 4 O at 1.58 to 1.64 Å, where B had 4 O at 1.44 to 1.54 Å. At a charge of −1, it has 3 O at 1.64 to 1.71 Å, where B had 4 O at 1.44 to 1.54 Å (of which 1 O is now 2.84 Å away), and lies 1.0 Å off the site. At a charge of −3, it has 3 O at 1.72 to 1.77 Å and 2 B at 1.90 to 1.94 Å, where B had 4 O at 1.44 to 1.54 Å (of which 1 O is now 2.24 Å away), and lies 0.6 Å off the site, and one O atom has moved 1.1 Å off its site.", "At a charge of −3, DD-RSH-CAM leaves a force of 0.7 eV/Å, net of any in the perfect cell, on an atom, so that state might gain up to some tenths of an eV by relaxing.", "The remaining notes are on the crystal's structure and ground state.", "The crystal lies 6 meV per atom above another structure of this formula, one from the Materials Project in space group P2_1/c."]}, "run_times": {"this_property": ["Our DFT code, r²SCAN DFPT permittivity and Born charges with their ground state (24 atoms, 60 k-points, further k-points of its own for the field's response): 16 s on 16 vCPUs (AMD EPYC).", "Our DFT code, RPA@r²SCAN dielectric matrix at one q-point with its ground state (24 atoms, 4 k-points, 808 empty bands, 150 eV screening cutoff): 20 s on 16 vCPUs (AMD EPYC).", "Our DFT code, DD-RSH-CAM single point (24 atoms, 36 k-points): 42 s on 16 vCPUs (AMD EPYC).", "Our DFT code, DD-RSH-CAM's screened stand-in single point with band energies (24 atoms, 36 k-points, bands at 2 k-points): 70 s on 16 vCPUs (AMD EPYC).", "Our DFT code, r²SCAN single point (24 atoms, 60 k-points): 12 s on 4 vCPUs (AMD EPYC).", "Our DFT code, HSE06 single point with band energies (24 atoms, 36 k-points, bands at 2 k-points): 41 s on 16 vCPUs (AMD EPYC).", "Our DFT code, r²SCAN single point with band energies (24 atoms, 147 k-points, bands at 4 k-points): 20 s on 4 vCPUs (AMD EPYC).", "Our DFT code, r²SCAN DFPT Γ-point phonons, permittivity and Born charges with their ground state (24 atoms, 60 k-points, further k-points of its own for the field's response): 46 s on 16 vCPUs (AMD EPYC).", "pydefect, finite-size charge corrections, 27 runs: 2 to 3 s each on 4 vCPUs (AMD EPYC), summing to 65 s.", "Its runs, timed or not, include those on the perfect crystal, and the semilocal search for the defect's structures."]}}